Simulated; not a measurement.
{"formula": "Rb3PdF6", "space_group": "P2_1/c", "property": "band gap", "method": {"name": "HSE06, without phonons or spin–orbit coupling", "program": "dft", "known_error": "In our one test on a magnet of a 4d or 5d metal HSE06's gap was about 2 eV wider than the measured one, and in 44 magnetic insulators of 3d metals it missed by 0.7 eV on average."}, "notes": ["Whether the gap is direct is judged in the zone of the magnetic cell, which is twice as large as the crystal's primitive cell and folds its bands.", "Excitations within a partly filled d shell can absorb light far below this gap.", "The remaining notes are on the crystal's structure and ground state.", "r²SCAN can choose the wrong magnetic order, or give one to a crystal that really has none."], "structure": {"cell": {"a": 6.259, "b": 6.222, "c": 11.518, "beta": 122.42}, "sites": [["Rb", "2a", 0, 0, 0], ["Rb", "4e", 0.2566, 0.0095, 0.7501], ["Pd", "2d", 0.5, 0, 0.5], ["F", "4e", 0.2042, 0.1253, 0.4914], ["F", "4e", 0.2952, 0.0042, 0.2741], ["F", "4e", 0.3687, 0.7111, 0.4936]], "relaxed_in": "r²SCAN", "starting_structure": "a calculated one from the Alexandria database"}, "values": {"band_gap_eV": 2.99, "gap_type": "indirect", "least_direct_gap_eV": 3.03, "sizes_of_the_largest_moments_within_atomic_spheres_μB": {"Pd": 0.62, "F": 0.12}}, "ground_state": {"method": "r²SCAN", "program": "dft", "energy_above_hull_meV_per_atom": 14, "band_gap_eV": 1.22, "magnetic_order": "antiferromagnetic"}, "run_times": {"this_property": ["HSE06 single point with band energies (40 atoms, 12 k-points, bands at 8 k-points, spin-polarised): 2.6 min on 32 vCPUs (Intel Xeon)."]}}